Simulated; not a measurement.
{"formula": "Ba2SnO4", "space_group": "I4/mmm", "property": "Raman spectrum", "method": {"name": "harmonic modes at Γ, from force constants, Born charges and Raman tensors by perturbation theory in r²SCAN, with Placzek's formula for a powder's areas at 532 nm and 300 K, off resonance", "program": "The DFT code, with our own scripts for the modes, their symmetries and their areas", "known_error": "In our tests on 40 insulators, half of 110 measured Raman lines were met within 1.4%, and nine in ten within 7%; the line of largest area was the one that is measured strongest in 8 of 10 crystals (whose spectra we took from memory), and no efficiency was set against a measured one."}, "notes": ["Strongest means of largest area. Widths aren't calculated, and a narrow line may stand taller.", "The values leave out spin–orbit coupling.", "The remaining notes are on the crystal's structure and ground state.", "The gap in r²SCAN is typically 20 to 30% too narrow, by our tests."], "structure": {"cell": {"a": 4.159, "c": 13.311}, "sites": [["Ba", "4e", 0, 0, 0.3538], ["Sn", "2a", 0, 0, 0], ["O", "4c", 0, 0.5, 0], ["O", "4e", 0, 0, 0.1552]], "relaxed_in": "r²SCAN", "starting_structure": "a measured one from the Crystallography Open Database"}, "values": {"lines_allowed_by_symmetry": 4, "strongest_line_cm-1": 524, "strongest_line_percent_of_area": 72, "strongest_line_efficiency_1e-9_per_cm_per_sr": 160, "total_efficiency_1e-9_per_cm_per_sr": 220, "lines": [{"frequency_cm-1": 91, "symmetry": "Eg", "area_percent_of_strongest": 5, "kinetic_energy_and_motion": "Ba 100%"}, {"frequency_cm-1": 154, "symmetry": "A1g", "area_percent_of_strongest": 31, "kinetic_energy_and_motion": "Ba 100%"}, {"frequency_cm-1": 236, "symmetry": "Eg", "area_percent_of_strongest": 4, "kinetic_energy_and_motion": "O 100%"}, {"frequency_cm-1": 524, "symmetry": "A1g", "area_percent_of_strongest": 100, "kinetic_energy_and_motion": "O 100%; stretches Sn–O"}], "optical_modes_by_where_symmetry_allows_them": {"Raman": "2A1g + 2Eg", "infrared": "3A2u + 4Eu", "neither Raman nor infrared": "B2u"}, "mean_electronic_permittivity": 3.99}, "ground_state": {"method": "r²SCAN", "program": "dft", "energy_above_hull_meV_per_atom": 0, "magnetic_order": "none"}, "notes_on_the_results": {"notes": ["A separate calculation of its harmonic spectrum, by frozen waves, found no imaginary mode at its own wavevectors."]}, "run_times": {"this_property": ["r²SCAN DFPT Γ-point phonons, permittivity and Born charges with their ground state (7 atoms, 72 k-points, 72-point k-mesh for the field's response in a reduced basis): 4.4 min on 4 vCPUs (Intel Xeon).", "r²SCAN DFPT Raman tensors and χ⁽²⁾ with their ground state (7 atoms, 4×4×4 k-mesh, 288-point k-mesh for the field's response in a reduced basis): 3.4 min on 16 vCPUs (AMD EPYC).", "Together these used 71 vCPU-minutes."]}}